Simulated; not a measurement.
{"formula": "PrAuGe", "space_group": "P6_3mc", "property": "band gap", "method": {"name": "HSE06, without phonons or spin–orbit coupling", "program": "our DFT code", "known_error": "In our tests HSE06 closed several narrow gaps, of up to 0.3 eV, and an optical one of 0.75 eV. A zero can also be false where the real crystal has a lower symmetry."}, "notes": ["The remaining notes are on the crystal's structure and ground state.", "Pr is calculated as trivalent, with its 4f electrons held in the core, so their moment and levels are left out. Its PAW file is pslibrary's, regenerated with an added f projector that was set by agreement with VASP.", "The ground state's values with spin–orbit coupling are our DFT code's without it, plus the changes that VASP finds in r²SCAN, since our DFT code can't add it with our PAW files that hold 4f electrons in the core."], "values": {"band_gap_eV": 0.0}, "structure": {"cell": {"a": 4.449, "c": 8.122}, "sites": [["Pr", "2a", 0, 0, 0], ["Au", "2b", "1/3", "2/3", 0.2361], ["Ge", "2b", "1/3", "2/3", 0.7729]], "relaxed_in": "r²SCAN", "starting_structure": "a calculated one from the Materials Project"}, "ground_state": {"method": "r²SCAN", "program": "our DFT code", "energy_above_hull_meV_per_atom": 0, "band_gap_eV": 0.0, "band_gap_with_spin_orbit_eV": 0.0, "magnetic_order_without_4f_moments": "none"}, "run_times": {"this_property": ["Our DFT code, HSE06 single point with band energies (6 atoms, 144 k-points, bands at 1 k-point): 37 s on 16 vCPUs (AMD EPYC)."]}}